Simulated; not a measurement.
{"formula": "WSb3(PO4)6", "space_group": "R3", "property": "band gap", "method": {"name": "HSE06, without phonons or spin–orbit coupling, but for the values that name the coupling", "program": "dft", "known_error": "We have no test on such magnets, and in our tests on 44 magnetic insulators of 3d metals HSE06 missed the measured gap by 0.7 eV on average."}, "notes": ["The least direct gap is taken within one spin.", "That is with the moments along c, and is only an estimate, since a magnet's band edges may be other states in the two methods.", "Coordinates of k are in the reciprocal axes of the conventional cell.", "The remaining notes are on the crystal's structure and ground state.", "r²SCAN+U can choose the wrong magnetic order, or give one to a crystal that really has none."], "caution": "The crystal's structure or ground state is in some doubt; see the notes after the results.", "structure": {"cell": {"a": 8.547, "c": 22.842}, "sites": [["W", "3a", 0, 0, 0.0037], ["Sb", "3a", 0, 0, 0.2113], ["Sb", "3a", 0, 0, 0.497], ["Sb", "3a", 0, 0, 0.7106], ["P", "9b", 0.013, 0.2836, 0.1068], ["P", "9b", 0.0391, 0.6699, 0.2692], ["O", "9b", 0.0506, 0.2092, 0.1634], ["O", "9b", 0.1017, 0.2537, 0.7672], ["O", "9b", 0.0675, 0.203, 0.0539], ["O", "9b", 0.0488, 0.8076, 0.5455], ["O", "9b", 0.1828, 0.7504, 0.3155], ["O", "9b", 0.1717, 0.7125, 0.9263], ["O", "9b", 0.1789, 0.7174, 0.6255], ["O", "9b", 0.1458, 0.4864, 0.1062]], "relaxed_in": "r²SCAN+U (U = 3 eV on W)", "starting_structure": "a calculated one from the Materials Project"}, "values": {"band_gap_eV": 1.14, "gap_type": "between opposite spins", "valence_top_at": "zone-boundary point k = (0.5, 0, 0.5)", "conduction_bottom_at": "zone-boundary point k = (0, 0, 1.5)", "least_direct_gap_eV": 1.63, "least_direct_gap_at": "zone-boundary point k = (0.5, 0, 0.5)", "band_gap_with_spin_orbit_eV": 1.12, "sizes_of_the_largest_moments_within_atomic_spheres_μB": {"Sb": 0.17}}, "ground_state": {"method": "r²SCAN+U", "program": "dft", "energy_above_hull_meV_per_atom": 45, "band_gap_eV": 0.49, "band_gap_with_spin_orbit_eV": 0.47, "magnetic_order": "ferromagnetic", "kind_of_order_is_decided_in_this_method": false}, "notes_on_the_results": {"notes": ["The valence top is in the majority spin, and the conduction bottom in the other.", "The gap with spin–orbit coupling is HSE06's, less the 0.02 eV that the coupling takes from the gap in r²SCAN+U on this structure.", "The remaining notes are on the crystal's structure and ground state.", "The crystal's relaxation moved far from the starting structure.", "Started from a learned potential's guess instead, DFT relaxes the crystal into another form, with space group P1 and 13.77 Å³ per atom, which is 23 meV per atom lower, and which the energy above the hull doesn't count.", "The magnetic order is undecided, since the lowest states are too close to rank with confidence. The spins lie 8.5 Å or more apart and hardly couple, so they would be paramagnetic at all but the lowest temperatures.", "The gap depends on the order: in r²SCAN+U and on the same k-points, another state, with opposed spins and no net moment, has a gap that is 0.07 eV wider."]}, "run_times": {"this_property": ["HSE06 single point with band energies (34 atoms, 16 k-points, bands at 2 k-points, spin-polarised): 89 s on 16 vCPUs (AMD EPYC)."]}}